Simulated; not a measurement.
{"material": "amorphous SiO₂/largely crystalline HfO₂ with an oxide layer of 75% Sn and 25% Mo", "family": "dipole layers between amorphous silica and largely crystalline hafnia", "design": {"dopant": "Sn", "codopant": "Mo", "share": 25}, "added_cations_1e14_per_cm2": {"Mo": 1.81, "Sn": 5.44}, "method": "Learned potentials made this structure. NEP89 quenched the two films, and PET-MAD relaxed them, and then, with every mass set to 25 u, melted the middle of the stack at 5000 K, held it at 3200 K for 4.5 ps, cooled it to 1400 K in 9 ps and then to 100 K, and relaxed it. r²SCAN at 500 eV (PAW, Γ point, dipole correction) then relaxed it for up to 12 steps, towards 0.12 eV/Å. Atoms tagged 0 stayed where the potentials put them, and those tagged 2 moved as one body. The undoped stacks' and crystalline oxides' values were calculated beforehand in the DFT code, with the same PAW files. A threshold shift is the vacuum step of a blank, which is the same stack with a layer of HfO₂, less this stack's.", "check_against_measurements": "This method missed its check: for six elements, differences between mean shifts were 0.32 V off, where 0.25 was allowed and predicting no change gives 0.44. That supports a large change's direction, and not its size. The other quantities are unchecked. No measured shift was compared for Mo. No measured shift was compared for Sn.", "limits": "There is no silicon channel, gate metal or fixed charge, and the layer was put at the interface by hand. The potentials have no explicit long-range electrostatics. PET-MAD's energies favour large dipoles more than r²SCAN's do, so it probably exaggerates differences between layers. The slab's free faces can set its gap. The melt's height is fixed by an assumed volume for each oxide, which the added thickness mostly repeats.", "note": "This is one small glass. Its step scatters from glass to glass by 0.6 to 1.2 V, depending on the layer, so only the mean of many is a prediction. A state's shares are as the DFT code divides it among the atoms, and another division would give other shares.", "zero_of_the_shifts": "The blank only adds HfO₂ to HfO₂, which should shift nothing, yet its vacuum step lies 0.26 ± 0.05 V from that of the stack with no layer, for an unknown cause. So the zero of these shifts is unsure by about that much, and those from the blank were mostly more negative than the measured ones. This layer's mean shift is negative from the blank and positive from the stack with no layer, so the calculation doesn't show which way it moves a threshold.", "threshold_shift_of_all_cells_V": {"mean": -0.128, "standard_error": 0.074, "cells": 120, "mean_from_the_stack_with_no_layer": 0.146}, "r2SCAN": {"vacuum_step_hafnia_less_silica_eV": -1.551, "slab_gap_eV": 2.137, "highest_filled_state_shares": {"Si": 0.0, "O": 0.95, "Hf": 0.05, "Mo": 0.0, "Sn": 0.0}, "lowest_empty_state_shares": {"Si": 0.02, "O": 0.53, "Hf": 0.01, "Mo": 0.01, "Sn": 0.43}, "threshold_shift_V": 0.39, "largest_force_left_eV_per_angstrom": 1.121, "dopants": {"Mo": {"effective_coordination_number": 4.31, "oxygen_bond_angstrom": 1.814, "share_of_its_oxygens_on_Si": 0.1, "share_of_its_oxygens_on_Hf": 0.8}, "Sn": {"effective_coordination_number": 4.6, "oxygen_bond_angstrom": 2.002, "share_of_its_oxygens_on_Si": 0.58, "share_of_its_oxygens_on_Hf": 0.46}}, "Si_O_Si_bridges": 38, "oxygens_on_one_Si": 21, "O_O_bonds": 0}, "structure_from_the_learned_potentials": {"cell_angstrom": [10.5, 10.5, 30.0], "elements": "Si Si O O Si O Si O Si Si O O O O O O Si O O Si O O Si O O O O O Si O O O O Si O O Si Si O O Si O Si Si O O Si Si O O O O O O Si O O O O O O O Si O O Si O Si Si O O Si O O O O O O Hf O Hf O O O Hf O O O O O O O Hf O O Hf O O O Hf O Hf Hf Hf Hf O Hf O Hf Hf O Hf O O O O O Hf O O Hf Hf O O Hf Hf O O O O O O O O O Hf Hf O O O Hf O Hf Hf O Mo O O O O O O Sn O Mo O O Sn Sn O O Sn O O Sn O Sn O O O", "tags": "01010000111000011101111001001111111001100001110001010110001110011110111022211112211121111122122211112122122121122121211221212111121112221121111211111111111111111111111111", "positions_angstrom": [[4.026, 0.804, 6.177], [1.06, 5.959, 18.969], [7.85, 9.579, 5.331], [4.004, 6.665, 13.08], [6.425, 9.243, 6.089], [7.815, 1.216, 8.545], [9.622, 6.257, 6.006], [5.628, 2.714, 8.824], [5.173, 7.735, 13.501], [2.67, 2.331, 10.984], [0.938, 5.718, 12.323], [0.784, 2.546, 5.486], [5.471, 4.987, 5.537], [0.204, 5.222, 5.306], [9.85, 6.064, 7.625], [4.648, 7.089, 8.969], [6.543, 1.649, 9.58], [1.727, 9.731, 9.364], [6.724, 6.075, 7.598], [6.174, 6.363, 9.097], [0.027, 4.78, 9.949], [4.115, 2.934, 10.656], [0.387, 4.432, 11.513], [9.876, 7.841, 5.659], [8.093, 5.905, 5.497], [4.723, 8.383, 14.919], [2.8, 4.302, 5.425], [1.184, 4.244, 7.499], [7.821, 6.458, 14.64], [6.419, 4.535, 16.932], [1.736, 6.428, 8.495], [2.12, 1.786, 9.546], [5.63, 0.314, 9.991], [4.599, 3.98, 9.361], [5.868, 4.972, 9.835], [3.598, 0.368, 7.71], [8.024, 10.09, 8.454], [3.145, 6.469, 9.339], [6.706, 7.206, 13.706], [4.524, 2.376, 6.021], [1.084, 0.961, 5.789], [5.212, 10.276, 5.705], [9.383, 9.387, 5.901], [8.649, 8.079, 10.442], [9.459, 3.92, 12.09], [2.813, 1.129, 12.074], [1.238, 4.073, 5.887], [2.177, 0.593, 8.499], [4.113, 4.438, 7.678], [2.287, 9.101, 16.986], [6.049, 7.687, 5.69], [3.342, 5.011, 9.938], [2.629, 0.649, 5.309], [8.199, 9.547, 9.926], [8.9, 9.743, 12.89], [6.734, 9.429, 7.691], [9.28, 9.691, 7.506], [1.032, 0.646, 7.377], [7.053, 1.918, 11.186], [1.501, 3.277, 11.569], [2.508, 7.488, 10.515], [10.432, 10.447, 5.208], [4.257, 4.004, 6.12], [5.152, 8.752, 12.225], [4.825, 0.72, 13.538], [1.199, 8.568, 10.342], [8.69, 8.366, 12.032], [0.467, 5.274, 8.519], [3.108, 0.868, 13.667], [7.458, 7.086, 9.909], [1.159, 8.835, 11.946], [6.55, 6.152, 6.004], [5.467, 9.834, 23.98], [7.933, 8.414, 22.638], [2.917, 9.957, 24.094], [4.738, 3.849, 15.005], [9.831, 9.494, 14.138], [10.203, 10.051, 21.498], [0.857, 9.171, 15.363], [10.44, 9.985, 24.136], [9.769, 1.411, 23.784], [8.507, 3.184, 16.422], [0.124, 4.895, 21.98], [7.361, 4.886, 14.302], [9.536, 4.748, 23.651], [8.015, 6.641, 20.908], [2.246, 9.738, 20.176], [10.489, 1.884, 21.985], [0.604, 1.599, 19.318], [9.989, 9.796, 19.038], [3.028, 6.615, 24.021], [7.957, 4.562, 22.467], [1.454, 10.364, 18.482], [0.532, 3.074, 23.93], [8.402, 6.44, 24.111], [6.688, 10.019, 22.41], [1.932, 6.822, 20.219], [0.169, 0.4, 16.612], [2.824, 2.111, 14.656], [1.822, 3.139, 18.608], [5.497, 1.358, 22.175], [4.257, 4.481, 19.728], [4.172, 8.297, 23.532], [1.862, 3.07, 22.404], [8.511, 9.879, 17.445], [2.685, 8.324, 22.118], [1.573, 10.02, 22.487], [8.316, 1.242, 18.403], [4.224, 1.111, 23.784], [7.478, 3.165, 18.395], [4.462, 0.348, 15.985], [9.594, 8.089, 23.688], [0.342, 6.5, 23.992], [4.606, 6.402, 19.711], [2.762, 4.862, 22.177], [2.753, 3.169, 20.396], [5.75, 1.801, 24.792], [9.118, 4.95, 20.436], [8.56, 3.01, 20.216], [8.619, 3.02, 24.492], [6.898, 6.389, 22.594], [6.428, 0.479, 15.161], [8.008, 0.93, 23.063], [8.363, 0.663, 15.773], [4.291, 4.998, 23.686], [3.874, 2.207, 16.367], [5.931, 3.492, 19.504], [7.774, 10.134, 20.635], [8.008, 8.242, 18.646], [3.448, 3.075, 23.855], [10.483, 7.771, 21.989], [5.35, 5.08, 21.985], [1.521, 7.382, 14.598], [5.52, 6.827, 23.968], [2.702, 1.206, 22.263], [1.655, 6.524, 22.423], [9.405, 1.067, 20.275], [2.58, 1.35, 17.699], [5.98, 4.353, 24.472], [9.393, 6.486, 14.374], [3.733, 8.076, 20.172], [5.194, 8.476, 21.726], [9.057, 8.485, 20.473], [6.809, 2.868, 23.553], [0.371, 4.481, 19.441], [9.844, 2.028, 15.975], [7.308, 10.192, 13.322], [7.124, 2.321, 14.061], [6.074, 2.102, 16.455], [0.388, 6.122, 17.297], [6.589, 9.585, 16.614], [8.341, 5.031, 18.555], [8.96, 6.789, 17.608], [7.56, 6.77, 16.196], [6.429, 3.756, 15.387], [2.436, 5.187, 18.461], [0.623, 3.004, 16.771], [0.582, 5.518, 15.107], [8.54, 2.299, 12.617], [2.276, 10.102, 14.218], [10.101, 6.816, 19.469], [5.815, 0.073, 11.915], [10.037, 2.293, 14.264], [3.846, 3.457, 17.91], [2.162, 7.255, 12.681], [4.524, 8.981, 18.646], [4.42, 9.046, 16.737], [9.36, 0.583, 12.085], [9.793, 8.486, 16.644], [10.223, 7.898, 9.954]]}, "structure_after_r2SCAN": {"cell_angstrom": [10.5, 10.5, 30.0], "elements": "Si Si O O Si O Si O Si Si O O O O O O Si O O Si O O Si O O O O O Si O O O O Si O O Si Si O O Si O Si Si O O Si Si O O O O O O Si O O O O O O O Si O O Si O Si Si O O Si O O O O O O Hf O Hf O O O Hf O O O O O O O Hf O O Hf O O O Hf O Hf Hf Hf Hf O Hf O Hf Hf O Hf O O O O O Hf O O Hf Hf O O Hf Hf O O O O O O O O O Hf Hf O O O Hf O Hf Hf O Mo O O O O O O Sn O Mo O O Sn Sn O O Sn O O Sn O Sn O O O", "tags": "01010000111000011101111001001111111001100001110001010110001110011110111022211112211121111122122211112122122121122121211221212111121112221121111211111111111111111111111111", "positions_angstrom": [[4.026, 0.804, 6.177], [1.251, 5.859, 19.01], [7.85, 9.579, 5.331], [3.902, 6.584, 12.928], [6.425, 9.243, 6.089], [7.815, 1.216, 8.545], [9.622, 6.257, 6.006], [5.628, 2.714, 8.824], [5.032, 7.667, 13.402], [2.707, 2.304, 10.984], [0.844, 5.647, 12.544], [0.784, 2.546, 5.486], [5.471, 4.987, 5.537], [0.204, 5.222, 5.306], [9.85, 6.064, 7.625], [4.633, 7.079, 8.976], [6.548, 1.646, 9.56], [1.756, 9.701, 9.312], [6.724, 6.075, 7.598], [6.16, 6.353, 9.083], [0.12, 4.832, 10.002], [4.134, 2.926, 10.655], [0.413, 4.365, 11.526], [9.876, 7.841, 5.659], [8.093, 5.905, 5.497], [4.648, 8.066, 14.904], [2.8, 4.302, 5.425], [1.184, 4.244, 7.499], [7.63, 6.411, 14.335], [6.555, 4.461, 16.834], [1.74, 6.428, 8.451], [2.097, 1.768, 9.572], [5.634, 0.305, 9.968], [4.598, 3.971, 9.345], [5.858, 4.968, 9.831], [3.598, 0.368, 7.71], [8.024, 10.09, 8.454], [3.139, 6.433, 9.297], [6.549, 7.138, 13.407], [4.524, 2.376, 6.021], [1.084, 0.961, 5.789], [5.212, 10.276, 5.705], [9.383, 9.387, 5.901], [8.641, 8.061, 10.368], [9.488, 3.855, 12.08], [2.87, 1.096, 12.057], [1.238, 4.073, 5.887], [2.177, 0.593, 8.499], [4.113, 4.438, 7.678], [2.426, 9.035, 16.879], [6.049, 7.687, 5.69], [3.324, 4.989, 9.925], [2.629, 0.649, 5.309], [8.17, 9.542, 9.925], [8.982, 9.699, 12.798], [6.734, 9.429, 7.691], [9.28, 9.691, 7.506], [1.032, 0.646, 7.377], [7.076, 1.907, 11.161], [1.6, 3.309, 11.62], [2.443, 7.436, 10.483], [10.432, 10.447, 5.208], [4.257, 4.004, 6.12], [4.915, 8.8, 12.235], [4.922, 0.713, 13.509], [1.15, 8.546, 10.224], [8.743, 8.339, 11.946], [0.467, 5.274, 8.519], [3.21, 0.756, 13.622], [7.44, 7.07, 9.895], [1.064, 8.832, 11.832], [6.55, 6.152, 6.004], [5.63, 9.65, 23.844], [8.095, 8.231, 22.502], [3.08, 9.774, 23.957], [4.805, 3.698, 14.954], [9.954, 9.458, 14.023], [10.406, 9.862, 21.312], [0.968, 9.187, 15.298], [10.603, 9.802, 24.0], [9.932, 1.228, 23.648], [8.564, 3.065, 16.237], [0.268, 4.71, 21.853], [7.286, 4.81, 14.092], [9.698, 4.565, 23.515], [8.266, 6.438, 20.754], [2.449, 9.54, 20.02], [10.63, 1.709, 21.844], [0.742, 1.499, 19.189], [10.143, 9.659, 18.862], [3.191, 6.432, 23.885], [8.12, 4.379, 22.331], [1.615, 10.279, 18.4], [0.695, 2.89, 23.794], [8.564, 6.257, 23.975], [6.851, 9.836, 22.274], [2.12, 6.582, 20.171], [0.291, 0.259, 16.488], [2.86, 1.909, 14.692], [1.923, 3.124, 18.442], [5.659, 1.175, 22.039], [4.537, 4.221, 19.822], [4.335, 8.114, 23.396], [2.025, 2.886, 22.268], [8.68, 9.69, 17.27], [2.847, 8.141, 21.982], [1.736, 9.837, 22.351], [8.494, 1.078, 18.217], [4.386, 0.928, 23.648], [7.631, 2.962, 18.211], [4.588, 0.244, 15.942], [9.757, 7.906, 23.552], [0.504, 6.317, 23.856], [4.676, 6.147, 19.56], [2.925, 4.679, 22.041], [2.838, 3.069, 20.233], [5.912, 1.618, 24.656], [9.23, 4.675, 20.35], [8.674, 2.795, 20.087], [8.782, 2.837, 24.356], [7.061, 6.206, 22.458], [6.54, 0.394, 15.095], [8.17, 0.747, 22.926], [8.505, 0.535, 15.641], [4.454, 4.815, 23.55], [4.006, 2.125, 16.343], [6.115, 3.203, 19.375], [7.949, 9.912, 20.471], [8.19, 8.022, 18.435], [3.611, 2.892, 23.719], [10.62, 7.56, 21.822], [5.519, 4.826, 21.814], [1.47, 7.307, 14.453], [5.683, 6.644, 23.832], [2.865, 1.023, 22.127], [1.818, 6.341, 22.287], [9.567, 0.887, 20.139], [2.735, 1.299, 17.64], [6.143, 4.17, 24.336], [9.084, 6.549, 13.7], [3.943, 7.886, 20.048], [5.379, 8.25, 21.585], [9.238, 8.312, 20.27], [6.972, 2.684, 23.417], [0.53, 4.41, 19.424], [9.904, 1.92, 15.838], [7.363, 10.101, 13.228], [7.204, 2.232, 14.012], [6.196, 2.016, 16.413], [-0.211, 5.348, 16.224], [6.719, 9.442, 16.446], [8.532, 4.841, 18.427], [9.022, 6.539, 17.302], [7.594, 6.749, 15.892], [6.51, 3.681, 15.293], [2.185, 5.242, 17.888], [0.682, 2.813, 16.685], [0.184, 5.831, 14.454], [8.556, 2.214, 12.547], [2.465, 9.873, 14.033], [10.427, 6.813, 18.885], [5.838, 0.005, 11.868], [10.145, 2.23, 14.138], [3.915, 3.486, 17.871], [2.197, 7.403, 12.562], [4.73, 8.768, 18.527], [4.549, 8.916, 16.636], [9.42, 0.546, 11.993], [9.966, 8.238, 16.418], [10.195, 7.876, 9.828]]}, "run_times": ["melt and quench of 2 cells with the learned potential PET-MAD, 64 runs (170 atoms): 3,435 to 5,877 s each on 4 vCPUs (AMD EPYC, Intel Xeon).", "r²SCAN relaxation, 128 runs (170 atoms): 149 to 1,060 s each on 16 vCPUs (AMD EPYC, Intel Xeon).", "HSE06 single point, 3 runs (170 atoms): 478 to 799 s each on 16 vCPUs (AMD EPYC, Intel Xeon)."]}